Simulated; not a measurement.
{"formula": "LiTb2FeO6", "space_group": "R-3", "property": "band gap", "method": {"name": "HSE06, without phonons or spin–orbit coupling", "program": "our DFT code", "known_error": "In our tests on 44 magnetic insulators of 3d metals, HSE06 missed the measured gap, mostly an edge of absorption, by 0.7 eV on average, and was usually too wide."}, "notes": ["Whether the gap is direct is judged in the zone of the magnetic cell, which is twice as large as the crystal's primitive cell and folds its bands.", "Real 4f levels can lie within the gap, and absorb light below it.", "Excitations within a partly filled d shell can absorb light far below this gap.", "The remaining notes are on the crystal's structure and ground state.", "Tb is calculated as trivalent, with its 4f electrons held in the core, so their moment and levels are left out. Its PAW file is pslibrary's, regenerated with an added f projector that was set by agreement with VASP.", "r²SCAN+U can choose the wrong magnetic order, or give one to a crystal that really has none."], "values": {"band_gap_eV": 2.61, "gap_type": "indirect, but nearly direct", "least_direct_gap_eV": 2.63, "sizes_of_the_largest_moments_within_atomic_spheres_μB": {"Fe": 2.66}}, "structure": {"cell": {"a": 5.373, "c": 12.458}, "sites": [["Li", "3a", 0, 0, 0], ["Tb", "6c", 0, 0, 0.2516], ["Fe", "3b", 0, 0, 0.5], ["O", "18f", 0.0204, 0.4297, 0.2498]], "relaxed_in": "r²SCAN+U (U = 2.5 eV on Fe)", "starting_structure": "a guess, made by putting other elements into another crystal's structure, and relaxing or resizing it with learned potentials"}, "ground_state": {"method": "r²SCAN+U", "program": "our DFT code", "energy_above_hull_meV_per_atom": 41, "band_gap_eV": 1.73, "magnetic_order_without_4f_moments": "antiferromagnetic"}, "notes_on_the_results": {"notes": ["The remaining notes are on the crystal's structure and ground state.", "Tb's filled 4f level can really lie above the anions' bands, and narrow the gap greatly. Tb₂O₃'s measured optical gap is 3.8 eV (quoted by Gillen et al., arXiv:1208.0503), while in our test HSE06 gave 5.1 with Tb's 4f shell frozen."]}, "run_times": {"this_property": ["Our DFT code, HSE06 single point with band energies (20 atoms, 32 k-points, bands at 2 k-points, spin-polarised): 6.1 min on 16 vCPUs (Intel Xeon)."]}}